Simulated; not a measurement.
{"formula": "Mn2PtBr8", "space_group": "C2/m", "property": "Bader charges", "method": {"name": "r²SCAN+U+rVV10 (U = 1.7 eV on Mn), with Bader's analysis of the density", "program": "our DFT code", "known_error": "In our tests on over 100 crystals, our DFT code's and VASP's mean charges of an element differed by 0.01 e in the median, and by about 0.3 e at most, in perchlorates, where our DFT code's match a calculation with all the electrons."}, "notes": ["Sites are numbered by element in the order of the structure's list, and are given only where an element's atoms differ by 0.05 e or more.", "A Bader charge is not an oxidation state: in a salt it's usually smaller, and in an alloy it also counts how the atoms share the space.", "Our own script averages the atoms' charges, and gives any maximum of the density on a bond between two like atoms of a non-metal or metalloid to those atoms.", "The values leave out spin–orbit coupling.", "The remaining notes are on the crystal's structure and ground state.", "In our tests on five chlorides and bromides, the gap in r²SCAN with a U was up to 1.5 eV too narrow.", "r²SCAN+U+rVV10 can choose the wrong magnetic order, or give one to a crystal that really has none."], "values": {"mean_charges_e": {"Mn": 1.31, "Pt": 0.63, "Br": -0.41}, "charges_of_unlike_sites_e": {"Br1": -0.34, "Br2": -0.61, "Br3": -0.34}, "mean_basin_volumes_Å3": {"Mn": 14.4, "Pt": 16.3, "Br": 34.6}}, "structure": {"cell": {"a": 13.706, "b": 7.131, "c": 6.643, "beta": 92.14}, "sites": [["Mn", "4i", 0.1538, 0, 0.4694], ["Pt", "2a", 0, 0, 0], ["Br", "4i", 0.1649, 0, 0.8539], ["Br", "4i", 0.3258, 0, 0.3884], ["Br", "8j", 0.0597, 0.2433, 0.244]], "relaxed_in": "r²SCAN+U+rVV10 (U = 1.7 eV on Mn)", "starting_structure": "a calculated one from the Alexandria database"}, "ground_state": {"method": "r²SCAN+U+rVV10", "program": "our DFT code", "energy_above_hull_meV_per_atom": 77, "magnetic_order": "antiferromagnetic"}, "run_times": {"this_property": ["Our DFT code, r²SCAN+U+rVV10 single point with Bader charges (22 atoms, 72 k-points, spin-polarised): 1.8 min on 16 vCPUs (Intel Xeon)."]}}